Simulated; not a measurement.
{"formula": "BiSe2", "space_group": "C2/m", "property": "effective masses", "method": {"name": "r²SCAN+rVV10 without spin–orbit coupling or phonons, as the bare bands' conductivity masses, averaged over each edge's carriers at 300 K", "program": "The DFT code and BoltzTraP2 26.3.1"}, "notes": ["The layers lie in the ab plane.", "A carrier's mass is the harmonic mean over directions.", "The distance to the next band is the least at one k-point, among the states within 0.1 eV of the edge.", "Spin–orbit coupling on its heavy atoms can change the masses markedly.", "Coordinates of k are in the reciprocal axes of the conventional cell.", "The remaining notes are on the crystal's structure and ground state.", "The ground state's two gaps alone don't show whether spin–orbit coupling has inverted the bands.", "Without spin–orbit coupling, the gap in r²SCAN+rVV10 of a compound of Pb, Bi or Po can be far wider than the real one, as it is in PbTe and Bi₂Te₃.", "With spin–orbit coupling a gap in r²SCAN+rVV10 is usually too narrow, unless the bands are inverted, so it needn't be nearer the real one than the gap without."], "caution": "Some of these results are doubtful; see the notes after them.", "structure": {"cell": {"a": 16.75, "b": 4.163, "c": 12.068, "beta": 127.48}, "sites": [["Bi", "4i", 0.1102, 0, 0.3941], ["Bi", "4i", 0.1988, 0, 0.0945], ["Se", "4i", 0.1551, 0, 0.8367], ["Se", "4i", 0.2895, 0, 0.6558], ["Se", "4i", 0.4152, 0, 0.4567], ["Se", "4i", 0.4635, 0, 0.0591]], "relaxed_in": "r²SCAN+rVV10", "starting_structure": "a calculated one from the Materials Project"}, "values": {"electron_mass_mₑ": 0.3, "electron_masses_by_direction_mₑ": {"along b": 0.24, "along a": 0.26, "normal to the ab plane": 0.54}, "electron_mass_within_layers_mₑ": 0.25, "electron_density_of_states_mass_mₑ": 1.0, "effective_density_of_conduction_states_at_300_K_per_cm3": 2.6e+19, "conduction_bottom_at": "near k = (0.62, 0, −0.67)", "distance_to_the_next_conduction_band_eV": 0.11, "hole_mass_mₑ": 0.29, "hole_masses_by_direction_mₑ": {"along b": 0.18, "along a": 0.23, "normal to the ab plane": 2.3}, "hole_mass_within_layers_mₑ": 0.2, "hole_density_of_states_mass_mₑ": 0.66, "effective_density_of_valence_states_at_300_K_per_cm3": 1.3e+19, "valence_top_at": "near k = (1, 0.27, −0.48)", "distance_to_the_next_valence_band_eV": 0.1}, "ground_state": {"method": "r²SCAN+rVV10", "program": "dft", "energy_above_hull_meV_per_atom": 15, "magnetic_order": "none"}, "notes_on_the_results": {"notes": ["The conduction band comes within 0.02 eV of its bottom at a point near k = (0.83, 0.27, −0.6) too.", "HSE06 puts the conduction bottom near k = (0.67, 0, −0.67), so the electrons' masses may differ from these.", "With spin–orbit coupling the conduction bottom is at Γ, so the electrons' masses may differ from these."], "on_the_method": {"known_error": "Spin–orbit coupling takes much of this crystal's gap, so these masses can be far off, which our tests don't cover."}}, "run_times": {"this_property": ["r²SCAN+rVV10 single point with band energies, 6 runs (12 atoms, 36 k-points): from 15 s (bands at 53 k-points) to 48 s (bands at 320 k-points) on 16 vCPUs, summing to 3.0 min.", "r²SCAN+rVV10 single point with band energies (12 atoms, 36 k-points, bands at 2 k-points): 25 s on 4 vCPUs (Intel Xeon).", "BoltzTraP2, band interpolation and Boltzmann transport (12 atoms, 5 bands, 608 irreducible k-points): 29 s on 4 vCPUs (Intel Xeon).", "Together these used 51 vCPU-minutes."]}}